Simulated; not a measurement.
{"formula": "La4FeZn", "space_group": "C2/c", "property": "magnetic moments under pressure", "method": {"name": "r²SCAN, from cells of slightly less and more volume with the shape and atoms relaxed, at 0 K", "program": "dft", "known_error": "In our tests of r²SCAN on three strongly magnetic metals, the net moment's fall with pressure was within 12% of the measured one in two of them, but three times too small in YFe₂, and in 29 crystals whose d ln m/d ln V was 1 or more, another meta-GGA found no magnetic order in half, and typically differed by a factor of two in the rest."}, "notes": ["The remaining notes are on the crystal's structure and ground state.", "r²SCAN puts the magnetic metals Cr, Fe and Co too low in energy beside many of their compounds, so one that has been made can seem unstable, most of all where that element is among its competing phases.", "r²SCAN can give a metal moments that are too large, or that the real one lacks, and can choose the wrong order."], "structure": {"cell": {"a": 8.748, "b": 13.032, "c": 6.536, "beta": 105.96}, "sites": [["La", "8f", 0.1064, 0.1705, 0.0387], ["La", "8f", 0.2066, 0.4199, 0.4123], ["Fe", "4e", 0, 0.9996, 0.25], ["Zn", "4e", 0, 0.6266, 0.25]], "relaxed_in": "r²SCAN", "starting_structure": "a calculated one from the Alexandria database"}, "values": {"log_moment_slope_with_log_volume": 1.54, "hydrostatic_bulk_modulus_GPa": 29.5}, "ground_state": {"method": "r²SCAN", "program": "dft", "energy_above_hull_meV_per_atom": 111, "magnetic_order": "ferromagnetic"}, "notes_on_the_results": {"notes": ["With 2% less and more volume (steps of 0.02 in ln V), and the shape and atoms relaxed, in the same magnetic order, the pressure changes by +0.61 and −0.57 GPa, which is a bulk modulus of 29.5 GPa. Each 1% of volume changes a by 0.17%, b by 0.34% and c by 0.45%, and the angles too.", "The integral of the spin density's size, which is 0.83 μB per atom, changes by −3.14% when squeezed and by +3.04% when stretched, so d ln m/d ln V is 1.54. The net moment changes by +0.028 and −0.043 μB per formula unit."]}, "run_times": {"this_property": ["r²SCAN relaxation in a fixed cell, 9 runs (12 atoms, 270 k-points, spin-polarised): from 44 s (1 step) to 5.7 min (4 steps) on 16 vCPUs, summing to 28 min."]}}